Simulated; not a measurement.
{"property": "formation energy and charge levels of a defect in a 2D semiconductor or insulator", "host": "monolayer ZrS₂ (1T)", "formula": "ZrS2", "defect": "an adatom of Na", "symbol": "Na_ad", "series": ["Adatoms on monolayer ZrS₂, with what is put in changing", "Monolayers with Na as an adatom, with the host changing"], "method": "Plane-wave PAW DFT in our DFT code, on a free-standing monolayer that repeats only in its plane, with no symmetry and no vibrations. r²SCAN+rVV10 made 73 rough relaxations in a cell of 36 sites at one k-point, from different sites, remade bonds, random moves and net spins, and from the lowest neutral shapes among 120 relaxations in a learned potential. The search had no starts from the learned potential PET-MAD. In 3,051 other cases its starts gave a neutral form over 0.1 eV (4% of a typical gap) below the other first starts' in 1.0%, and such a form of another defect in 2.4%. That test covered only neutral states. r²SCAN+rVV10 relaxed the lowest few at each charge in the main cell of 108 sites at Γ, and HSE06, which has no dispersion here, relaxed the lowest few of those, and each charge's shape at the next. r²SCAN+rVV10 also tried HSE06's lowest. rev-vdW-DF2 relaxed only r²SCAN+rVV10's lowest, or failing that HSE06's. Each of these three functionals has its own lattice, which is held. Forces were brought under 0.025 eV/Å. The charges from −2 to +2 were tried. The screened hybrid is a single point on HSE06's structure. It is r²SCAN with a share of exact exchange that follows the sheet's calculated screening, from 9% at short range to 100% at long range. Spin–orbit coupling is only in the values that name it, which are single points with any moment along the normal. Each listed charge's lowest state in the main cell was tested by our DFT code's search for lower electronic states. A charged cell is corrected to a lone defect by our own form of the dielectric-slab correction (after Komsa and others, Phys. Rev. X 4, 031044), with r²SCAN+rVV10's static polarisabilities and the far atoms' potentials.", "lab_check_and_known_error": "This kind missed its lab check for levels, sites and ionisation energies, and passed it for the type of doping. The levels were measured by tunnelling in Mo and W dichalcogenides on substrates, while these sheets are free, and are themselves uncertain by 0.1 to 0.35 eV. With spin–orbit shifts added, HSE06's one-electron levels missed 21 measured depths by 0.30 eV on average (14% of the gap, against a mark of 10%), mostly by being shallower, and ordered 87% of clearly different pairs rightly. Its charge transition levels missed 12 by 0.29 eV (15%), the screened hybrid's by 0.27 (14%), and both ordered only 55% rightly. HSE06 had the measured type of doping in 24 of 26 cases, and the site, shape or spin in 10 of 14, some of them measured on thicker crystals, and two hosts' ionisation energies missed by 3% on average. Before doubtful measurements were set aside those were 25 of 29, 10 of 15 and, for three hosts, 6%. No formation energy was checked against a measurement. In r²SCAN+rVV10, and mostly in Mo and W dichalcogenides, a cell about twice as large moved formation energies and levels by 0.02 eV on average (under 1% of the mean energy or gap), though a shallow carrier's can move by 0.2. In that functional VASP repeated 49 formation energies to 0.02 eV on average (0.7% of their mean size), and 99 levels to under 0.01 eV (0.3% of the gap). In 59 cases from across this kind, a search with three times the starts found an HSE06 state that was over 0.1 eV lower (4% of a typical gap) at 10 of 195 charges, by up to 0.85 eV, though at none in a Mo or W dichalcogenide.", "definitions": "A defect counts as named while its guests stay near their sites and no other atom leaves its own by most of a bond. Other defects of the same atoms, such as swaps, weren't searched in full. Charge transition levels are thermodynamic, between the lowest shapes and spins found at each charge, and include the weakly screened energy of charging a sheet in vacuum. Of the band gaps, only the screened hybrid's and G₀W₀'s have that energy too, so a level just beyond another method's edge (a negative depth) can be inside a free sheet's gap. The screened hybrid's depths can be a few tenths of an eV too large, as its gap is mostly wider than G₀W₀'s and lacks spin–orbit coupling. A substrate or a dielectric would narrow the gap, and make donors and acceptors shallower. A carrier spreads over the cell if its mean weight on the outer half of the atoms is over 60% of that on all. A charge that is only such a carrier isn't counted, and a method that doesn't hold a charge has no value for its levels. A defect that is positive at mid-gap acts as a donor, and one that is negative as an acceptor, while a neutral one may still be a deep trap. There two charges are given where a level lies within 0.1 eV, and a neutral defect's spread carrier counts as given up. The screening length is 2π times the in-plane polarisability. One-electron levels are Kohn–Sham eigenvalues above that method's valence band, aligned by the far atoms with no charge correction. They're among the ten bands on either side of the last filled one, less those that spread over the cell. Without spin or spin–orbit coupling each holds two electrons. HSE06's solid reservoirs have r²SCAN+rVV10's cells, which are scaled to its own minimum unless they hold layers, chains or molecules. In a limit that is rich in one of the host's elements, the monolayer sets the other's, and no further compound is considered. A method in which the monolayer is unstable against its elements has no such limits. Heights count from the bent sheet, and nearest atoms are in Å from the defect's middle, with z along the normal. Moments are Hirshfeld's. A small v is a vacancy.", "notes": ["At the charge +2, r²SCAN+rVV10 didn't hold a further hole at the defect.", "At the charge -1, HSE06 didn't hold a further electron at the defect.", "At the charge -2, r²SCAN+rVV10 didn't hold a further electron at the defect."], "host_values": {"lattice_constants_Å": {"HSE06": [3.678], "r²SCAN+rVV10": [3.678], "rev-vdW-DF2": [3.664]}, "bonds_in_HSE06_Å": {"Zr–S": [2.56]}, "band_gap_eV": {"HSE06": 2.05, "screened hybrid": 2.86, "r²SCAN+rVV10": 1.54, "rev-vdW-DF2": 1.14, "r²SCAN+rVV10 with spin–orbit coupling": 1.49, "G₀W₀ from r²SCAN, on HSE06's structure": 2.77}, "valence_band_from_the_vacuum_eV": {"HSE06": -7.11, "screened hybrid": -7.51, "r²SCAN+rVV10": -6.8, "rev-vdW-DF2": -6.59, "r²SCAN+rVV10 with spin–orbit coupling": -6.76}, "static_screening_length_in_r²SCAN+rVV10_Å": 122.3, "carriers_trapped_by_the_perfect_sheet": {"about": "In the same cells and methods, the sheet with no defect was searched for a pair of holes or of electrons that traps itself, from joined atoms and broken bonds, and in HSE06 for a single carrier, from a few distortions. A positive depth means that they are lower trapped than in the band, and a negative one that the state is metastable. No barrier to trapping was calculated, and none of this was checked against a measurement.", "states": [{"carriers": "two holes", "structure_in_HSE06": "Of the host's atoms, these have drawn together: S–S from 3.68 to 2.08 Å. Of the host's atoms, these have drawn apart: S–Zr from 2.56 to 3.67 Å (×2). The sheet bends by 0.3 Å across the cell.", "transition": "(+2/0)", "above_the_valence_band_eV": {"HSE06": -0.04, "screened hybrid": 0.24, "r²SCAN+rVV10": -0.44}}]}, "formation_energy_eV_per_formula_unit": {"HSE06": -5.29, "r²SCAN+rVV10": -5.19, "rev-vdW-DF2": -4.7}}, "formation_energy_when_neutral_eV": {"caution": "Some of these results are doubtful; see the notes after them.", "from bcc Na": {"HSE06": -1.25, "r²SCAN+rVV10": -1.54, "rev-vdW-DF2": -1.51}, "notes_on_the_results": {"caution": ["A carrier spreads over the cell, so this value depends on the cell's size. In r²SCAN+rVV10 it moves by +0.06 eV from Γ to the zone's boundary."]}}, "energy_released_as_the_free_neutral_atom_joins_the_sheet_eV": {"HSE06": 2.3, "r²SCAN+rVV10": 2.68, "rev-vdW-DF2": 2.52}, "charge_with_the_Fermi_level_at_mid_gap": {"HSE06": "+1", "screened hybrid": "+1", "r²SCAN+rVV10": "+1", "rev-vdW-DF2": "+1"}, "charges_stable_within_the_gap": {"HSE06": [1, 0], "screened hybrid": [1, 0]}, "charge_transition_levels": [{"transition": "(+1/0)", "caution": "Some of these results are doubtful; see the notes after them.", "from_the_vacuum_eV": {"HSE06": -5.29, "screened hybrid": -5.29, "r²SCAN+rVV10": -5.46, "rev-vdW-DF2": -5.65, "r²SCAN+rVV10 with spin–orbit coupling": -5.46}, "above_the_valence_band_eV": {"HSE06": 1.82, "screened hybrid": 2.22, "r²SCAN+rVV10": 1.34, "rev-vdW-DF2": 0.95, "r²SCAN+rVV10 with spin–orbit coupling": 1.3}, "below_the_conduction_band_eV": {"HSE06": 0.24, "screened hybrid": 0.64, "r²SCAN+rVV10": 0.2, "rev-vdW-DF2": 0.19, "r²SCAN+rVV10 with spin–orbit coupling": 0.19}, "notes_on_the_results": {"caution": ["A carrier spreads over the cell, so this is a shallow, band-like level whose depth is mostly set by the cell's size, above all in the screened hybrid. In r²SCAN+rVV10 it moves by +0.05 eV from Γ to the zone's boundary."]}}], "agreement_of_the_methods": "HSE06, r²SCAN+rVV10 and rev-vdW-DF2 agree on the sign of the formation energy from the elements, and span 0.29 eV, or 19% of the largest. HSE06, screened hybrid, r²SCAN+rVV10 and rev-vdW-DF2 agree on its charge at mid-gap. From the vacuum, the 4 functionals' (+1/0) levels span 0.36 eV, or 18% of HSE06's gap.", "states": [{"charge": 1, "method": "HSE06", "net_spin_μB": 0, "structure": "One Na lies 1.87 Å beyond the sheet's outer plane of atoms, in line with a site of S on the sheet's far side along the normal, with 3 S at 2.80 Å and 3 Zr at 4.01 Å.", "Bader_charges_e": ["Na +0.91"], "one_electron_levels_in_the_gap_eV": {"HSE06": [], "r²SCAN+rVV10 with spin–orbit coupling": []}, "charge_correction_eV": 0.63, "nearest_atoms": ["Na 0.00 0.00 3.21", "S 1.81 1.05 1.34", "S 0.00 -2.09 1.34", "S -1.81 1.05 1.34", "Zr 1.86 -1.07 -0.18", "Zr 0.00 2.16 -0.18", "Zr -1.87 -1.07 -0.18"], "next_states_found": [{"higher_by_eV": {"HSE06": 0.04}, "net_spin_μB": 0, "structure": "One Na lies 1.93 Å beyond the sheet's outer plane of atoms, in line with a site of Zr along the normal, with 3 S at 2.84 Å and 1 Zr at 3.57 Å. The sheet bends by 0.1 Å across the cell."}]}, {"charge": 0, "method": "HSE06", "net_spin_μB": 1, "structure": "One Na lies 1.79 Å beyond the sheet's outer plane of atoms, in line with a site of S on the sheet's far side along the normal, with 3 S at 2.75 Å and 3 Zr at 3.94 Å.", "Bader_charges_e": ["Na +0.90"], "electrons_spread_over_the_cell": 1, "one_electron_levels_in_the_gap_eV": {"HSE06": [], "r²SCAN+rVV10 with spin–orbit coupling": []}, "nearest_atoms": ["Na 0.00 0.00 3.13", "S -0.01 -2.10 1.34", "S 1.81 1.05 1.33", "S -1.83 1.04 1.34", "Zr -0.01 2.15 -0.18", "Zr 1.85 -1.08 -0.18", "Zr -1.87 -1.08 -0.18"], "next_states_found": [{"higher_by_eV": {"HSE06": 0.04}, "net_spin_μB": 1, "structure": "One Na lies 1.87 Å beyond the sheet's outer plane of atoms, in line with a site of Zr along the normal, with 3 S at 2.79 Å and 1 Zr at 3.50 Å."}]}], "lowest_neutral_shapes_of_the_search": [{"method": "r²SCAN+rVV10, roughly, in the small cell", "above_the_lowest_eV": 0.0, "net_spin_μB": 1, "structure": "One Na lies 1.75 Å beyond the sheet's outer plane of atoms, in line with a site of S on the sheet's far side along the normal, with 3 S at 2.74 Å and 3 Zr at 3.91 (×2) and 3.92 Å."}, {"method": "r²SCAN+rVV10, roughly, in the small cell", "above_the_lowest_eV": 0.05, "net_spin_μB": 1, "structure": "One Na lies 1.84 Å beyond the sheet's outer plane of atoms, in line with a site of Zr along the normal, with 3 S at 2.76 Å and 1 Zr at 3.48 Å."}], "run_times": ["r²SCAN+rVV10 single point in our DFT code (36 atoms): 11 s on 4 vCPUs (AMD EPYC).", "r²SCAN+rVV10 rough relaxations of the search, up to eight in turn, in our DFT code, 16 runs (37 atoms): 26 to 6,500 s each on 4 vCPUs (AMD EPYC 9755).", "relaxations with a learned potential, and not DFT (37 atoms): 4 s on one shared H100.", "r²SCAN+rVV10 single point in our DFT code, 4 runs (108 to 109 atoms): 29 to 156 s each on 16 vCPUs (AMD EPYC, AMD EPYC 9755).", "r²SCAN+rVV10 relaxation in our DFT code, 11 runs (109 atoms): 88 to 1,370 s each on 16 vCPUs (AMD EPYC 9755, AMD EPYC 9845, Intel Xeon 6975P-C).", "HSE06 single point in our DFT code (108 atoms): 15 s on one H200.", "HSE06 relaxation in our DFT code, 5 runs (109 atoms): 17 to 23 s each on one H100.", "HSE06 search for a lower electronic state in our DFT code, 4 runs (109 atoms): 34 to 45 s each on one H100.", "r²SCAN+rVV10 search for a lower electronic state in our DFT code, 4 runs (109 atoms): 283 to 656 s each on 16 vCPUs (AMD EPYC 9755, Intel Xeon Platinum 8259CL).", "screened hybrid single point in our DFT code (108 atoms): 24 s on one H100.", "screened hybrid single point with a search for a lower electronic state in our DFT code, 2 runs (109 atoms): 40 to 154 s each on one H100.", "rev-vdW-DF2 single point in our DFT code (108 atoms): 21 s on 16 vCPUs (AMD EPYC).", "rev-vdW-DF2 relaxation with a search for a lower electronic state in our DFT code, 2 runs (109 atoms): 103 to 343 s each on 16 vCPUs (AMD EPYC 9755).", "r²SCAN+rVV10 spin–orbit single point in our DFT code (108 atoms): 16 s on one H200.", "r²SCAN+rVV10 spin–orbit single point with a search for a lower electronic state in our DFT code, 2 runs (109 atoms): 17 to 30 s each on one H100."]}